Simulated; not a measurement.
{"step": "CHCCHCHC* → CCHCHC* + CH*", "face": "tetragonal MoSi₂(110)", "about": "Part of a network of reactions for the thermal atomic layer deposition of MoSi2 on itself. The slab was cut from the crystal at rev-vdW-DF2's lattice (a = 3.215, c = 7.867 Å), and is 6.8 Å thick, with its lowest 50% of atoms held and Mo and Si outermost. In rev-vdW-DF2 its surface energy is 8% above that of the lowest face that was tried, (112), at chemical potentials midway between those of the film's equilibria with its two neighbouring solids. In rev-vdW-DF2's tests of this slab with Cl, CO and an adatom, a finer k-mesh than the energies' moved an energy of adsorption by up to 0.005 eV (0.2%), a wider cell (where the site was the same) by 0.007 eV (0.3%), and more held layers by 0.04 eV (2.1%), where the percentages are of those energies' mean size. The film is taken to be this form of the crystal, though it may grow in another, or be amorphous.", "method": "Plane-wave PAW DFT in our DFT code. rev-vdW-DF2 made the structures and vibrations, from starts that learned potentials proposed, and r²SCAN+rVV10, optB88-vdW and RPBE are single points on those structures. optB88-vdW is close kin to rev-vdW-DF2, so their agreement shows little, and RPBE has no dispersion, so it binds large fragments too weakly. A star marks what is adsorbed. Each fragment is alone in its cell on a clean face, where a film that grows is crowded and rough. Energies are electronic, with no zero-point energy unless they say so. The slab is Mo28Si56, with its lowest 42 atoms held, in a cell of 1.25 nm² by 22.5 Å, with a dipole correction. Its k-mesh is 2×2 shifted for structures and 3×3 for energies, which are extrapolated from a Gaussian smearing of 0.2 eV. Each energy had a search for lower electronic states. rev-vdW-DF2's also tested for a magnet, and the other methods have spin only where it found one. Wavenumbers are with the slab held still, so by the reduced mass the stretch of a bond to one of its atoms is too low, by up to about half where that atom is much the lighter. Reactants and products are each at their lowest found, and apart, from runs that aren't among those timed here. Atoms count as bonded within 1.22 times the sum of their covalent radii plus 0.1 Å, and hollows of different stacking aren't told apart.", "search": "The learned potential PET-MAD began 18 scans and 40 guesses with the bonds half made, and refined the lowest, which it also tried at 24 other places. Another learned potential climbed from 32 copies of the lowest tops. DFT tried 3 of the lowest paths, and a lower one may exist. Moves between sites and conformers are taken to be faster than the step. One calculator jumped between all these structures, which is the likely cause of any warning on its trajectory's energy.", "known_errors": ["Against 15 barriers of small molecules on Ru, Rh, Ir and NiAl, derived from measurements (three are those of functionals that match molecular beams, one of them RPBE), the mean absolute error was 0.41 eV (46% of the mean size) in rev-vdW-DF2, 0.50 (55%) in r²SCAN+rVV10, 0.35 (39%) in optB88-vdW and 0.16 (18%) in RPBE. On average rev-vdW-DF2 put the 7 from the gas 0.56 eV (77%) too low, the 5 splittings on the surface 0.29 eV (31%) too low and the 3 recombinations 0.28 eV (22%) too high. In rev-vdW-DF2, 29 differences between them of over 0.2 eV (0.87 on average) were 58% off, and 86% had the right sign. So rev-vdW-DF2 missed our pass mark (0.2 eV and 25%, with differences under 50% off and 85% right in sign). RPBE met it. Trends between faces are barely tested. No measured case had a halogen, a precursor or a large ligand, or was on Mo or a silicide.", "A random 162 steps were searched again on PET-MAD alone, about three times as hard and from another seed. In rev-vdW-DF2 its top was over 0.1 eV lower (about 14% of a typical barrier) in 24, and that much higher in 11. Only 10 of the lower ones were converged saddles that lead to the products, and those were at most 0.5 eV lower.", "As a test of the program alone, VASP made r²SCAN+rVV10 single points on the same structures for 1099 steps of smaller fragments without spin. Its barriers differed from our DFT code's by a mean 0.004 eV (0.6% of their mean size), and by at most 0.03."], "outcome": "The top is a saddle that was converged on DFT's forces, with a negative curvature along its mode. DFT relaxations from its two sides gave the structures before and after it. Those could stop at 0.05 eV/Å, so either may be a shelf and no true minimum.", "top_above_the_reactants_eV": {"rev-vdW-DF2": 1.33, "r²SCAN+rVV10": 1.38, "optB88-vdW": 1.33, "RPBE": 1.39, "range": "0.06 eV, 4% of their mean size (0.05 eV without RPBE)"}, "reaction_energy_eV": {"rev-vdW-DF2": -0.64, "r²SCAN+rVV10": -0.91, "optB88-vdW": -0.67, "RPBE": -0.49, "range": "0.42 eV, 62% of their mean size (0.27 eV without RPBE)", "signs": "agree"}, "rates": {"about": "By transition-state theory, at kT/h over the highest in free energy of the top and the two sides, with no tunnelling, diffusion or count of equivalent paths. Where two fragments meet, a constant is per site, and is to be multiplied by both coverages. The adsorbate's atoms vibrate harmonically on a rigid slab, with imaginary modes and those under 50 cm⁻¹ raised to that, which understates the entropy of what is loosely bound.", "°C": [200, 300, 400], "forward": {"rev-vdW-DF2_zero_point_change_to_the_top_eV": -0.07, "rev-vdW-DF2_prefactor_over_the_top_at_300_°C_per_s": "1.2e+13", "log10_rate_constant_per_s": {"rev-vdW-DF2": [-0.4, 2.0, 3.7], "r²SCAN+rVV10": [-0.9, 1.6, 3.4], "optB88-vdW": [-0.3, 2.1, 3.8], "RPBE": [-1.0, 1.5, 3.3], "range": [0.7, 0.6, 0.5], "range_without_RPBE": [0.6, 0.5, 0.4]}}, "backward": {"rev-vdW-DF2_zero_point_change_to_the_top_eV": -0.07, "rev-vdW-DF2_prefactor_over_the_top_at_300_°C_per_s": "1.4e+13", "log10_rate_constant_per_s": {"rev-vdW-DF2": [-7.1, -3.5, -1.0], "r²SCAN+rVV10": [-10.6, -6.4, -3.4], "optB88-vdW": [-7.4, -3.7, -1.2], "RPBE": [-6.2, -2.7, -0.3], "range": [4.4, 3.7, 3.1], "range_without_RPBE": [3.5, 2.9, 2.4]}}}, "in_rev-vdW-DF2": {"apart": {"CHCCHCHC*": "C to 2 Mo and 2 Si; C to 1 Mo (×2); C to 1 Mo and 1 Si (×2)", "CH*": "C to 2 Mo and 2 Si", "CCHCHC*": "C to 2 Mo and 2 Si (×2); C to 1 Mo (×2)"}, "along_the_path": {"before": {"eV_against_the_top_on_the_structures_mesh": -1.36, "parting_C6–C7_Å": 1.49, "bonded": "C to 2 Mo and 2 Si; C to 1 Mo (×2); C to 1 Mo and 1 Si (×2)"}, "top": {"eV_against_the_top_on_the_structures_mesh": 0.0, "parting_C6–C7_Å": 2.37, "bonded": "C to 2 Mo and 2 Si; C to 1 Mo (×2); C to 1 Mo and 1 Si (×2)"}, "after": {"eV_against_the_top_on_the_structures_mesh": -1.76, "parting_C6–C7_Å": 4.42, "bonded": "C to 2 Mo and 2 Si (×3); C to 1 Mo (×2)"}}, "at_the_top": {"bonds_to_the_slab_Å": {"C1–Si(s)": [1.85, 1.87], "C1–Mo(s)": [2.35, 2.5], "C2–Mo(s)": [2.36], "C4–Mo(s)": [2.33], "C6–Si(s)": [1.81], "C6–Mo(s)": [2.12], "C7–Si(s)": [1.86], "C7–Mo(s)": [2.04]}, "own_bonds_Å": {"C1–C2": 1.45, "C2–H3": 1.09, "C2–C4": 1.42, "C4–H5": 1.1, "C4–C6": 1.4, "C7–H8": 1.1}, "bader_charge_e": -3.79, "bader_charges_e": {"C1": -1.63, "C2": -0.08, "H3": 0.05, "C4": -0.06, "H5": 0.06, "C6": -1.05, "C7": -1.15, "H8": 0.07}, "work_function_eV": {"clean": 4.45, "with_it": 4.17}, "d_band_centre_of_the_bonded_atoms_when_clean_eV": -0.11, "largest_move_of_a_slab_atom_Å": 0.35, "wavenumbers_cm-1": "247i 161 254 309 390 430 443 503 514 592 643 665 742 777 819 892 1032 1166 1228 1330 1388 3001 3010 3037", "structure_Å": "C1 0.00 0.00 0.92; C2 0.96 0.08 2.01; H3 1.16 -0.80 2.63; C4 1.73 1.25 2.25; H5 2.44 1.24 3.08; C6 1.72 2.31 1.32; C7 3.48 3.90 1.26; H8 3.79 3.88 2.32; Si(s) -0.62 1.48 -0.01; Si(s) 0.32 -1.53 -0.11; Mo(s) -2.17 -0.74 -0.07; Mo(s) 2.05 0.68 0.00; Si(s) 1.15 3.49 0.07; Si(s) 3.85 2.57 0.02; Mo(s) 2.94 5.34 -0.08"}}, "run_times": ["a search for a fragment's poses with the learned potential PET-MAD (92 atoms): 1,002 s on 16 vCPUs (Intel Xeon).", "a search for a step's saddles with the learned potential PET-MAD (92 atoms): 777 s on 16 vCPUs (Intel Xeon).", "rev-vdW-DF2 search for a saddle and its ends in our DFT code, with the learned potential PET-MAD choosing the steps, 2 runs (92 atoms): 591 to 1,064 s each on 16 vCPUs (Intel Xeon).", "rev-vdW-DF2 relaxation of a slab in our DFT code (84 atoms): 23 s on 16 vCPUs (AMD EPYC).", "rev-vdW-DF2 single point on a slab in our DFT code, with a search for lower electronic states, 3 runs (84 to 92 atoms): 35 to 402 s each on 16 vCPUs (AMD EPYC, Intel Xeon).", "r²SCAN+rVV10 single point on a slab in our DFT code, with a search for lower electronic states, 2 runs (84 to 92 atoms): 206 to 251 s each on 16 vCPUs (AMD EPYC, Intel Xeon).", "optB88-vdW single point on a slab in our DFT code, with a search for lower electronic states, 2 runs (84 to 92 atoms): 63 to 99 s each on 16 vCPUs (Intel Xeon).", "RPBE single point on a slab in our DFT code, with a search for lower electronic states, 2 runs (84 to 92 atoms): 44 to 101 s each on 16 vCPUs (Intel Xeon).", "searches for saddles and their ends with a learned potential, and not DFT (92 atoms): 19 s on one shared H100.", "rev-vdW-DF2 force constants of an adsorbate by finite differences in our DFT code, 2 runs (92 atoms): 446 to 473 s each on 16 vCPUs (AMD EPYC)."]}